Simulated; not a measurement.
{"formula": "GaN", "space_group": "F-43m", "property": "the optical frequencies, with the atoms that move in each", "method": {"name": "lattice dynamics at Γ, starting from the crystal as relaxed in r²SCAN+D3", "program": "our DFT code", "run_in": "r²SCAN+D3", "as_run": ["Our DFT code calculated the vibrations at Γ by perturbation theory in r²SCAN+D3, for the relaxed crystal."], "in_general": "The harmonic frequencies at the zone centre of the primitive cell are calculated in the ground state's own method and magnetic order, for a metal or an insulator. They leave out the longitudinal shift, anharmonicity and the rest of the zone, so they can't show that a crystal is stable. Against 15 or more crystals' measurements, r²SCAN's and HSE06's highest frequency was typically 2 or 3% off, more if soft. Our DFT code gives the force constants, or VASP the forces on displaced atoms, from which our own scripts take them. The scripts impose the crystal's symmetry and the acoustic sum rule, and find the modes."}, "notes": ["Our DFT code calculated the vibrations at Γ by perturbation theory in r²SCAN+D3, for the relaxed crystal."], "structure": {"cell": {"a": 4.485}, "sites": [["Ga", "4a", 0, 0, 0], ["N", "4c", 0.25, 0.25, 0.25]], "relaxed_in": "r²SCAN+D3", "starting_structure": "a calculated one from the Open Quantum Materials Database"}, "values": {"lowest_optical_vibration_at_Γ_in_cm⁻¹": 553, "highest_vibration_at_Γ_without_the_longitudinal_shift_in_cm⁻¹": 553}, "notes_on_the_results": {"notes": ["Optical vibrations at Γ in cm⁻¹: 553 (×3). Its kinetic energy is 83% N and 17% Ga. In a polar crystal these are the transverse frequencies.", "Each element's frequency in cm⁻¹, if one of its atoms moved in every primitive cell, all in step, with the other atoms held, as a root mean square over sites and directions: Ga 226 and N 505. That leaves out the forces between an atom and its own copies, the nearest 3.2 Å away, so an atom that moved alone could be far faster. The root mean square of all the frequencies at Γ, with the three acoustic ones as zero, is 391 cm⁻¹."]}, "run_times": {"this_calculation": ["Our DFT code, r²SCAN+D3 DFPT Γ-point phonons with their ground state (2 atoms, 9×9×9 k-mesh): 12 s on 4 vCPUs (AMD EPYC)."]}}